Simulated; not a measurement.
{"formula": "TbBi2O4Br", "space_group": "P4/mmm", "property": "point defect", "of": {"defect": "Mg on Tb's site"}, "method": {"name": "r²SCAN supercell at one k-point, searched from several starting structures in PBEsol, corrected for its size, and set against HSE06's band edges", "program": "VASP 6.6.1, with our DFT code for the band edges and the permittivity, and pydefect 0.10.1 for the correction", "known_error": "Twenty-four acceptors' levels were 0.26 eV from measured ones on average, and mostly too deep; formation energies were 0.5 eV off for Schottky and Frenkel pairs, nearly all in halides, and a like calculation of neutral oxygen vacancies was 0.8 eV off."}, "notes": ["Charges from +3 to −1 were calculated, in a supercell of 64 atoms whose images lie 11.0 Å apart. There, at one mean-value k-point, away from Γ, VASP relaxed 18 defect structures with PBEsol, and then, with r²SCAN, the best at each charge that the defect held. A relaxation stops, often at its first step in the second functional, once it is predicted to gain under 4 meV more in the first or 8 meV in the second, and that gain is counted. One that runs out of steps may have up to 50 meV left. The size correction (after Kumagai and Oba) uses a static permittivity of 16 to 28 by axis.", "The competing phases have Tb only as trivalent, so a real phase with another valence could raise the defect's least cost.", "A real Tb ion may take a hole itself, and turn tetravalent, so a state or level that has holes on other atoms may not be real.", "Br₂ and O₂ are taken as no richer than at 1000 K and 1 bar, and all else is at 0 K.", "This Mg has no valence electron left to give once the defect's charge is −1, so at +1 the further holes are on the host's atoms. Only the nearest neighbours are listed, so longer bonds may be left out.", "The remaining notes are on the crystal's structure and ground state.", "Tb is calculated as trivalent, with its 4f electrons held in the core, so their moment and levels are left out. Its PAW file is pslibrary's, regenerated with an added f projector that was set by agreement with VASP.", "Tb's filled 4f level can really lie above the anions' bands, and narrow the gap greatly.", "The gap in r²SCAN is typically 20 to 30% too narrow, by our tests.", "With spin–orbit coupling a gap in r²SCAN is usually too narrow, so it needn't be nearer the real one than the gap without.", "The ground state's values with spin–orbit coupling are our DFT code's without it, plus the changes that VASP finds in r²SCAN, since our DFT code can't add it with our PAW files that hold 4f electrons in the core."], "caution": "Some of these results are doubtful; see the notes after them.", "values": {"host_band_gap_eV": 2.27, "stable_charges": [1, -1], "further_charges_may_be_stable": true, "transition_levels": [{"charges": "+1/-1", "above_valence_band_eV": 0.44, "below_conduction_band_eV": 1.83}], "formation_energy_with_fermi_level_at_valence_band_top_eV": {"+1": 1.59, "-1": 2.46}, "formation_energy_with_fermi_level_in_mid_gap_eV": 1.33, "growth_for_these_energies": {"favours_the_defect": "most", "chemical_potentials_from_elements_at_0_K_eV": {"Mg": -4.85, "Tb": -8.67}, "in_equilibrium_with": ["O₂ gas at 1000 K and 1 bar", "solid Bi₄O₅Br₂ from the Materials Project", "solid MgO from the Materials Project"]}}, "structure": {"cell": {"a": 3.886, "c": 9.265}, "sites": [["Tb", "1a", 0, 0, 0], ["Bi", "2h", 0.5, 0.5, 0.2683], ["O", "4i", 0, 0.5, 0.1497], ["Br", "1b", 0, 0, 0.5]], "relaxed_in": "r²SCAN", "starting_structure": "a measured one from the Crystallography Open Database"}, "ground_state": {"method": "r²SCAN", "program": "our DFT code", "energy_above_hull_meV_per_atom": 0, "magnetic_order_without_4f_moments": "none"}, "notes_on_the_results": {"notes": ["Aligned by the mean electrostatic potential, HSE06's valence-band top lies 0.41 eV below r²SCAN's, and its conduction-band bottom 0.13 eV above r²SCAN's, whose gap is 1.74 eV with the supercell's settings. These values leave out spin–orbit coupling, which narrows the ground state's gap by 0.18 eV. The 4f electrons of Tb are held in the core, so any band edge, level or trapping that they would bring is left out. Unless it is said below, a deep level stays put while those edges move, so its depth changes by that edge's shift.", "The level (+1/−1) takes more than one electron at once, but there the charge 0 lies 0.04 eV higher with its hole self-trapped (and its self-interaction taken out), so near that a negative U isn't shown.", "At a charge of −1, it has 8 O at 2.33 to 2.36 Å, where Tb had 8 O at 2.39 Å. At a charge of +1, it has 7 O at 2.13 to 2.36 Å, where Tb had 8 O at 2.39 Å (of which 1 O is now 2.92 Å away), and lies 0.3 Å off the site, and one O atom has moved 1.5 Å off its site, and two O have formed a bond of 1.51 Å. At a charge of +2, with one unpaired electron and 81% of the atoms' spin on two O, it has 7 O at 2.11 to 2.29 Å, where Tb had 8 O at 2.39 Å (of which 1 O is now 2.90 Å away), and lies 0.4 Å off the site, and one O atom has moved 1.4 Å off its site, and two O have formed a bond of 1.37 Å.", "The following capture's numbers are only for information, and aren't settled, since one of its two states is never stable. At a charge of 0 the defect can capture an electron from the conduction-band bottom, which frees 1.88 eV. The atoms then move, by 5.1 amu^½ Å in mass-weighted distance, and give 0.90 eV to phonons, so the emission peaks at 0.98 eV. Of that relaxation, 0.27 eV is the correction for the cell's size, mostly for the ions' polarisation beyond it. The motion and its forces are only those within the cell. By the forces that set off that motion, the phonons' mean energy is 39 meV, and so the Huang–Rhys factor is 23. That makes the band 0.44 eV wide at half its height in the cold, and 0.55 eV at 300 K. The two states' parabolas cross 0.27 eV up, which is the classical barrier to capture without light. Any error in HSE06's gap passes into these energies. This capture is at the level (0/−1), 0.40 eV above the valence-band top and 1.88 eV below the conduction-band bottom. That isn't among the levels above, since the state at a charge of 0 misses being stable by 0.04 eV where it comes nearest. In that state the hole traps itself. 64% of its orbital is on one O, with 13% in all on two more O nearby. The first O's 2 bonds to Bi, of 2.21 Å, lengthen by 0.06 Å, its bond to Mg, of 2.34 Å, lengthens by 0.52 Å, and its bond to Tb, of 2.37 Å, lengthens by 0.08 Å. The O moves 0.31 Å relative to those neighbours.", "At a charge of +2 the last hole lies on the host, is repelled by the defect, and is bound by less than the valence-band top moves from r²SCAN to HSE06, so that charge isn't counted. Whether a charge more positive than +1 is stable isn't known, since that turns on an energy that this method can't give.", "These numbers aren't settled, and are only for information. With the Fermi level at the valence-band top, the formation energy came out at 1.32 eV at a charge of +2. Counted from the valence-band top, the runs put the level (+2/+1) at 0.27 eV.", "With the Fermi level at the valence-band top, the formation energy is 2.07 eV at a charge of 0. By these runs that charge is never stable.", "The remaining notes are on the crystal's structure and ground state.", "The ground state's band edges weren't searched for again with spin–orbit coupling, so its gap with that may be too wide."]}, "run_times": {"this_property": ["Our DFT code, r²SCAN single point, 2 runs (8 atoms): 11 s (72 k-points) and 13 s (256 k-points) on 4 vCPUs (Intel Xeon).", "Our DFT code, HSE06 single point with band energies (8 atoms, 72 k-points, bands at 2 k-points): 33 s on 16 vCPUs (Intel Xeon).", "Our DFT code, r²SCAN single point with band energies (8 atoms, 128 k-points, bands at 4 k-points): 14 s on 4 vCPUs (Intel Xeon).", "Our DFT code, r²SCAN DFPT Γ-point phonons, permittivity and Born charges with their ground state (8 atoms, 100 k-points, 400-point k-mesh for the field's response in a reduced basis, 1,176-point k-mesh for the sum of the electric susceptibility): 80 s on 16 vCPUs (AMD EPYC).", "pydefect, finite-size charge corrections, 26 runs: 1 to 4 s each on 4 vCPUs (AMD EPYC), summing to 68 s.", "Its runs, timed or not, include those on the perfect crystal, and any on an element, but not those behind its hull of competing phases."]}}